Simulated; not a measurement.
{"formula": "SrCeV2O8", "space_group": "I-4m2", "property": "Bader charges", "method": {"name": "r²SCAN, with Bader's analysis of the density", "program": "our DFT code", "known_error": "In our tests on over 100 crystals, our DFT code's and VASP's mean charges of an element differed by 0.01 e in the median, and by about 0.3 e at most, in perchlorates, where our DFT code's match a calculation with all the electrons."}, "notes": ["A Bader charge is not an oxidation state: in a salt it's usually smaller, and in an alloy it also counts how the atoms share the space.", "Our own script averages the atoms' charges, and gives any maximum of the density on a bond between two like atoms of a non-metal or metalloid to those atoms.", "The remaining notes are on the crystal's structure and ground state.", "The gap in r²SCAN is typically 20 to 30% too narrow, by our tests."], "structure": {"cell": {"a": 7.351, "c": 6.404}, "sites": [["Sr", "2a", 0, 0, 0], ["Ce", "2c", 0, 0.5, 0.25], ["V", "2b", 0, 0, 0.5], ["V", "2d", 0, 0.5, 0.75], ["O", "8i", 0.1873, 0, 0.6594], ["O", "8i", 0.328, 0, 0.0711]], "relaxed_in": "r²SCAN", "starting_structure": "a calculated one, made by putting other elements into a structure from the Materials Project or the Crystallography Open Database and relaxing it with the learned potential PET-OMat"}, "values": {"mean_charges_e": {"Sr": 1.66, "Ce": 2.49, "V": 2.25, "O": -1.08}, "mean_basin_volumes_Å3": {"Sr": 15.2, "Ce": 15.5, "V": 7.6, "O": 15.9}}, "ground_state": {"method": "r²SCAN", "program": "our DFT code", "energy_above_hull_meV_per_atom": 0, "magnetic_order": "none"}, "run_times": {"this_property": ["Our DFT code, r²SCAN single point with Bader charges (12 atoms, 6×6×6 k-mesh): 19 s on 4 vCPUs (Intel Xeon)."]}}